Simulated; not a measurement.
{"material": "AuGa₂ on Si(001)", "family": "metallic compounds on silicon and germanium", "design": {"semiconductor": "Si", "face": "(001)", "contact": "AuGa2"}, "name": "AuGa₂ on Si(001)", "semiconductor": "Si", "semiconductor_face": "(001)", "contact": "AuGa2", "contact_structure": "fluorite type", "contact_space_group": "Fm-3m", "spin": "none, so any magnetic order is left out", "terminating_element": null, "segregated_element": null, "method": "Periodic cells of alternating semiconductor and contact, each with two interfaces and its own orientation of the contact, which takes the strain. The learned potential PET-MAD chose each cell's endings and arrangement. Our DFT code then relaxed all but the semiconductor's middle in r²SCAN (PAW, 480 eV). A barrier joins r²SCAN's Fermi level to the bulk's HSE06 band edges through the electrostatic potential in that middle, with spin–orbit coupling in the valence edge. It and the interface energy are means of the cell's two interfaces. The interface energy is against the bulk semiconductor and the strained contact, whose strain energy is the learned potential's, at the chemical potentials given, which are in the middle of any range that is left free, and against the pure element for any added atoms. That with no reservoir has each cell at the potentials that favour it least, of those that the two crystals allow. A relaxation has settled once its forces are under 0.12 eV/Å and the next step promises under 0.03 eV, or once they are under 0.35 eV/Å and two steps have gained under 0.03 eV.", "check_against_measurements": {"summary": "This method failed its comparison with measurements on such contacts. Against published barriers of 12 compound contacts on Si and Ge, half of them sputtered nitrides and most with one reading, it was 0.30 eV off (root mean square). The difference between two contacts was 0.36 eV off, which is worse than the 0.26 eV of predicting none, and had the right sign in only 7 of 18 pairs that differ by 0.2 eV or more. Three of the nitrides, including the worst miss, had an amorphous layer at the interface, which the calculation lacks, but it fails without them too. SiGe and interface energies are unchecked. So these values are this method's, and aren't known to be a real contact's.", "properties": {}}, "notes": ["with one cell, the barrier is that of the arrangement found, and another search could give a different one", "every interface is clean and at 0 K; the search lets the outer 3 to 4 Å of each crystal mix, which for a reactive metal can take up most or all of the contact, as that may be only 11 Å thick", "the search is short and can miss the lowest arrangement, and the barriers have no image lowering or band bending", "the k-mesh is shifted to leave out the zone's centre, so states at a band's very edge aren't sampled; a negative barrier means that the Fermi level lies in the band, and its size is rough", "VASP supplied the band edges' small steps from the k-mesh to the true extrema, and the spin–orbit shift"], "electron_barrier_eV": 0.78, "hole_barrier_eV": 0.34, "hse06_band_gap_eV": 1.12, "interface_energy_J_per_m2": 0.87, "interface_energy_with_no_reservoir_J_per_m2": 0.89, "values_are": "means over the cells", "cells_without_a_result": 0, "barrier_standard_error_eV": 0.14, "barrier_standard_error_is": "from the 0.14 eV by which such a contact's cells usually scatter", "chemical_potentials_against_the_elements_eV": {"Si": 0.0, "Au": -0.34, "Ga": -0.17}, "cells": [{"contact_face": "(100)", "contact_strains_percent": [-0.3, -0.3], "area_angstrom2": 74.0, "formula": "Au16Ga31Si91", "electron_barrier_eV": 0.78, "hole_barrier_eV": 0.34, "interface_energy_J_per_m2": 0.87, "k_mesh": [4, 4, 1], "largest_force_eV_per_angstrom": 0.057, "relaxation_settled": true, "thickest_mixed_layer_angstrom": 0.1, "contact_atoms": 47, "contact_atoms_over_3.6_angstrom_from_the_semiconductors": 34, "structure_from_the_learned_potential": {"lattice_angstrom": [[3.846, 7.693, 0.0], [-7.693, 3.846, 0.0], [-1.791, -3.8, 37.414]], "species": ["Ga", "Ga", "Ga", "Ga", "Ga", "Ga", "Ga", "Ga", "Au", "Au", "Au", "Au", "Ga", "Ga", "Ga", "Si", "Si", "Si", "Ga", "Si", "Si", "Si", "Si", "Si", "Si", "Si", "Si", "Si", "Si", "Si", "Si", "Si", "Si", "Si", "Si", "Si", "Si", "Si", "Si", "Si", "Si", "Si", "Si", "Si", "Si", "Si", "Si", "Si", "Si", "Si", "Si", "Si", "Si", "Si", "Si", "Si", "Si", "Si", "Si", "Si", "Si", "Si", "Si", "Si", "Si", "Si", "Si", "Si", "Si", "Si", "Si", "Si", "Si", "Si", "Si", "Si", "Si", "Si", "Si", "Si", "Si", "Si", "Si", "Si", "Si", "Si", "Si", "Si", "Si", "Si", "Si", "Si", "Si", "Si", "Si", "Si", "Si", "Si", "Si", "Si", "Si", "Si", "Si", "Si", "Si", "Si", "Ga", "Si", "Ga", "Ga", "Au", "Au", "Au", "Au", "Ga", "Ga", "Ga", "Ga", "Ga", "Ga", "Ga", "Ga", "Au", "Au", "Au", "Au", "Ga", "Ga", "Ga", "Ga", "Ga", "Ga", "Ga", "Ga", "Au", "Au", "Au", "Au"], "cartesian_positions_angstrom": [[3.211, 6.511, -16.445], [-3.175, 4.984, -16.413], [0.071, 5.774, -16.556], [-1.895, 1.915, -16.392], [-0.839, 8.562, -16.32], [-3.813, 7.664, -16.297], [0.907, 2.948, -16.348], [-5.746, 3.818, -16.136], [-1.11, 4.002, -15.168], [1.195, 7.534, -15.12], [-2.61, 9.435, -14.669], [-5.06, 5.898, -14.672], [2.617, 5.87, -13.809], [-2.604, 5.534, -13.733], [-5.824, 3.837, -13.151], [-5.622, 7.536, -12.921], [-2.017, 7.776, -12.937], [1.816, 8.273, -12.858], [-1.803, 3.076, -12.846], [-3.866, 3.833, -11.689], [0.131, 3.774, -11.606], [-0.06, 0.068, -11.647], [-0.077, 7.764, -11.588], [-3.817, 7.694, -11.453], [0.008, 5.762, -10.303], [-3.871, 9.688, -10.223], [-3.831, 5.705, -10.216], [-3.878, 1.976, -10.201], [0.051, 1.919, -10.172], [-1.896, 5.74, -8.883], [1.9, 5.795, -8.872], [-1.921, 1.934, -8.86], [-1.951, 9.659, -8.841], [-5.734, 5.74, -8.817], [-1.927, 7.689, -7.524], [1.933, 3.858, -7.505], [1.906, 7.704, -7.492], [-1.905, 3.844, -7.485], [-5.768, 3.846, -7.44], [-0.015, 7.696, -6.131], [-3.829, 3.846, -6.114], [-3.841, 7.694, -6.134], [-7.71, 3.848, -6.117], [0.015, 3.845, -6.125], [0.0, 9.616, -4.76], [-3.846, 5.77, -4.76], [-3.846, 9.616, -4.76], [0.0, 1.923, -4.76], [0.0, 5.77, -4.76], [1.923, 5.77, -3.4], [-1.923, 1.923, -3.4], [-1.923, 5.77, -3.4], [-1.923, 9.616, -3.4], [-5.77, 5.77, -3.4], [1.923, 7.693, -2.04], [-1.923, 3.846, -2.04], [-1.923, 7.693, -2.04], [-5.77, 3.846, -2.04], [-5.77, 7.693, -2.04], [-3.846, 7.693, -0.68], [-7.693, 3.846, -0.68], [0.0, 3.846, -0.68], [0.0, 7.693, -0.68], [-3.846, 3.846, -0.68], [-3.846, 9.616, 0.68], [0.0, 1.923, 0.68], [0.0, 5.77, 0.68], [0.0, 9.616, 0.68], [-3.846, 5.77, 0.68], [-1.923, 5.77, 2.04], [-1.923, 9.616, 2.04], [-5.77, 5.77, 2.04], [1.923, 5.77, 2.04], [-1.923, 1.923, 2.04], [-1.923, 7.693, 3.4], [-5.77, 3.846, 3.4], [-5.77, 7.693, 3.4], [1.923, 7.693, 3.4], [-1.923, 3.846, 3.4], [0.0, 3.846, 4.76], [0.0, 7.693, 4.76], [-3.846, 3.846, 4.76], [-3.846, 7.693, 4.76], [-3.846, 11.539, 4.76], [-0.002, 5.771, 6.098], [-0.01, 9.621, 6.126], [-3.854, 5.776, 6.135], [-3.844, 9.608, 6.142], [0.005, 1.915, 6.12], [-1.906, 5.821, 7.465], [-1.922, 1.921, 7.465], [1.894, 5.711, 7.474], [-5.781, 5.741, 7.514], [-1.917, 9.638, 7.524], [1.905, 7.65, 8.782], [-1.894, 3.89, 8.786], [1.841, 3.799, 8.887], [-1.891, 7.718, 8.893], [-5.77, 3.848, 8.945], [-3.9, 7.727, 10.165], [-3.756, 3.828, 10.21], [3.763, 7.675, 10.225], [0.07, 7.686, 10.268], [-0.086, 3.812, 10.298], [-3.113, 1.949, 11.421], [-0.673, 1.87, 11.499], [-3.319, 5.81, 11.503], [-3.95, 9.581, 11.556], [0.072, 5.758, 11.758], [-1.756, 9.004, 12.444], [2.118, 5.224, 13.303], [-1.875, 6.57, 13.38], [0.244, 1.213, 13.623], [-3.86, 2.724, 13.656], [-3.761, 7.777, 14.787], [0.12, 5.771, 14.842], [1.26, 3.2, 14.83], [-2.8, 4.724, 14.883], [-5.649, 3.918, 15.019], [-1.802, 1.984, 15.003], [3.174, 6.881, 14.981], [-0.933, 8.401, 15.074], [1.142, 7.65, 16.461], [-2.743, 9.575, 16.51], [-0.765, 3.899, 16.461], [-4.603, 5.869, 16.436], [-1.746, 1.947, 17.974], [-0.785, 8.655, 18.006], [-5.58, 3.884, 17.886], [3.034, 6.699, 18.037], [0.167, 5.784, 18.062], [-2.693, 4.881, 17.991], [-3.695, 7.706, 18.035], [1.155, 2.924, 17.955], [2.113, 4.783, 19.606], [-1.797, 6.8, 19.596], [0.234, 0.945, 19.427], [-3.718, 2.951, 19.453]]}, "structure_relaxed_in_r2scan": {"lattice_angstrom": [[3.846, 7.693, 0.0], [-7.693, 3.846, 0.0], [-1.797, -3.801, 37.411]], "species": ["Ga", "Ga", "Ga", "Ga", "Ga", "Ga", "Ga", "Ga", "Au", "Au", "Au", "Au", "Ga", "Ga", "Ga", "Si", "Si", "Si", "Ga", "Si", "Si", "Si", "Si", "Si", "Si", "Si", "Si", "Si", "Si", "Si", "Si", "Si", "Si", "Si", "Si", "Si", "Si", "Si", "Si", "Si", "Si", "Si", "Si", "Si", "Si", "Si", "Si", "Si", "Si", "Si", "Si", "Si", "Si", "Si", "Si", "Si", "Si", "Si", "Si", "Si", "Si", "Si", "Si", "Si", "Si", "Si", "Si", "Si", "Si", "Si", "Si", "Si", "Si", "Si", "Si", "Si", "Si", "Si", "Si", "Si", "Si", "Si", "Si", "Si", "Si", "Si", "Si", "Si", "Si", "Si", "Si", "Si", "Si", "Si", "Si", "Si", "Si", "Si", "Si", "Si", "Si", "Si", "Si", "Si", "Si", "Si", "Ga", "Si", "Ga", "Ga", "Au", "Au", "Au", "Au", "Ga", "Ga", "Ga", "Ga", "Ga", "Ga", "Ga", "Ga", "Au", "Au", "Au", "Au", "Ga", "Ga", "Ga", "Ga", "Ga", "Ga", "Ga", "Ga", "Au", "Au", "Au", "Au"], "cartesian_positions_angstrom": [[3.188, 6.464, -16.444], [-3.164, 4.994, -16.408], [0.097, 5.764, -16.578], [-1.913, 1.933, -16.374], [-0.802, 8.58, -16.354], [-3.816, 7.652, -16.286], [0.89, 2.931, -16.376], [-5.744, 3.804, -16.107], [-1.109, 4.035, -15.15], [1.21, 7.521, -15.102], [-2.557, 9.41, -14.662], [-5.096, 5.914, -14.662], [2.639, 5.908, -13.754], [-2.641, 5.47, -13.642], [-5.81, 3.838, -13.138], [-5.6, 7.562, -12.885], [-2.036, 7.738, -12.905], [1.793, 8.289, -12.828], [-1.8, 3.06, -12.85], [-3.858, 3.823, -11.677], [0.124, 3.784, -11.61], [-0.063, 0.052, -11.651], [-0.091, 7.751, -11.573], [-3.816, 7.687, -11.414], [0.006, 5.755, -10.288], [-3.864, 9.689, -10.207], [-3.835, 5.694, -10.195], [-3.889, 1.959, -10.19], [0.058, 1.917, -10.18], [-1.895, 5.736, -8.875], [1.901, 5.792, -8.868], [-1.919, 1.93, -8.867], [-1.949, 9.661, -8.825], [-5.737, 5.737, -8.809], [-1.928, 7.687, -7.518], [1.931, 3.855, -7.503], [1.909, 7.703, -7.492], [-1.904, 3.84, -7.484], [-5.77, 3.847, -7.43], [-0.014, 7.696, -6.132], [-3.828, 3.845, -6.112], [-3.842, 7.693, -6.134], [-7.71, 3.848, -6.114], [0.016, 3.844, -6.124], [0.0, 9.616, -4.76], [-3.846, 5.77, -4.76], [-3.846, 9.616, -4.76], [0.0, 1.923, -4.76], [0.0, 5.77, -4.76], [1.923, 5.77, -3.4], [-1.923, 1.923, -3.4], [-1.923, 5.77, -3.4], [-1.923, 9.616, -3.4], [-5.77, 5.77, -3.4], [1.923, 7.693, -2.04], [-1.923, 3.846, -2.04], [-1.923, 7.693, -2.04], [-5.77, 3.846, -2.04], [-5.77, 7.693, -2.04], [-3.846, 7.693, -0.68], [-7.693, 3.846, -0.68], [0.0, 3.846, -0.68], [0.0, 7.693, -0.68], [-3.846, 3.846, -0.68], [-3.846, 9.616, 0.68], [0.0, 1.923, 0.68], [0.0, 5.77, 0.68], [0.0, 9.616, 0.68], [-3.846, 5.77, 0.68], [-1.923, 5.77, 2.04], [-1.923, 9.616, 2.04], [-5.77, 5.77, 2.04], [1.923, 5.77, 2.04], [-1.923, 1.923, 2.04], [-1.923, 7.693, 3.4], [-5.77, 3.846, 3.4], [-5.77, 7.693, 3.4], [1.923, 7.693, 3.4], [-1.923, 3.846, 3.4], [0.0, 3.846, 4.76], [0.0, 7.693, 4.76], [-3.846, 3.846, 4.76], [-3.846, 7.693, 4.76], [-3.846, 11.539, 4.76], [-0.001, 5.772, 6.095], [-0.004, 9.624, 6.125], [-3.85, 5.776, 6.131], [-3.846, 9.609, 6.139], [0.013, 1.916, 6.12], [-1.902, 5.818, 7.46], [-1.912, 1.928, 7.464], [1.892, 5.719, 7.471], [-5.773, 5.747, 7.51], [-1.916, 9.644, 7.514], [1.91, 7.658, 8.775], [-1.884, 3.896, 8.782], [1.844, 3.805, 8.875], [-1.893, 7.723, 8.865], [-5.765, 3.853, 8.929], [-3.888, 7.74, 10.132], [-3.754, 3.838, 10.192], [3.771, 7.676, 10.208], [0.06, 7.704, 10.242], [-0.067, 3.815, 10.294], [-3.114, 1.961, 11.403], [-0.672, 1.869, 11.473], [-3.304, 5.829, 11.448], [-3.95, 9.584, 11.521], [0.059, 5.785, 11.72], [-1.744, 8.994, 12.405], [2.116, 5.275, 13.276], [-1.87, 6.565, 13.377], [0.254, 1.231, 13.604], [-3.864, 2.708, 13.652], [-3.767, 7.759, 14.791], [0.128, 5.768, 14.89], [1.255, 3.213, 14.851], [-2.791, 4.728, 14.912], [-5.652, 3.905, 15.023], [-1.799, 1.973, 15.018], [3.156, 6.875, 15.006], [-0.91, 8.384, 15.085], [1.162, 7.641, 16.494], [-2.743, 9.543, 16.496], [-0.779, 3.89, 16.47], [-4.636, 5.874, 16.467], [-1.734, 1.941, 17.972], [-0.757, 8.67, 18.006], [-5.584, 3.844, 17.87], [3.032, 6.622, 18.053], [0.154, 5.777, 18.06], [-2.688, 4.914, 17.989], [-3.709, 7.715, 18.042], [1.107, 2.898, 17.983], [2.078, 4.743, 19.65], [-1.799, 6.836, 19.592], [0.232, 0.883, 19.418], [-3.705, 2.975, 19.462]]}}], "run_times": ["structure search with the learned potential PET-MAD (138 atoms): 495 s on 16 vCPUs (Intel Xeon).", "r²SCAN relaxation in our DFT code (138 atoms): 87 s on 16 vCPUs (AMD EPYC).", "r²SCAN single point in our DFT code (138 atoms): 699 s on 16 vCPUs (AMD EPYC)."]}